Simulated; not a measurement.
{"formula": "FeAuI4", "space_group": "I-4", "property": "Mössbauer parameters", "of": {"nucleus": "197Au"}, "method": {"name": "r²SCAN+rVV10", "program": "dft", "known_error": "Those of linear gold(I) were 11 to 38% too small, and those of square-planar gold(III) up to 1.9 mm/s off, most of all where the measured one is near zero. These runs use the DFT code's usual PAW data, as the ground state did."}, "notes": ["The hyperfine field rests on the calculated magnetic order, leaves out its orbital and dipolar parts, which can be as large, and isn't given as a value. It has hardly been tested at this nucleus, and may be several times off.", "Spin–orbit coupling is left out, which can move the gradients at and beside Au and I. In our tests it moved some heavy elements' by next to nothing, and Bi's in Bi₂Se₃ by over half.", "The gradients are those of the magnetic state, whose order, uneven filling of the orbitals or slight distortion can give a site a gradient or an asymmetry that the structure's symmetry forbids.", "The line was fitted to shifts from −1.47 to +2.45 mm/s, so one outside that range may be further off.", "The remaining notes are on the crystal's structure and ground state.", "In our tests on five chlorides and bromides, the gap in r²SCAN with a U was up to 1.5 eV too narrow.", "With spin–orbit coupling a gap in r²SCAN+U+rVV10 is usually too narrow, so it needn't be nearer the real one than the gap without.", "r²SCAN+U+rVV10 can choose the wrong magnetic order, or give one to a crystal that really has none."], "values": {"sites": {"Au": {"isomer_shift_mm_per_s": null, "quadrupole_splitting_mm_per_s": 0.01, "Vzz_1e21_V_per_m2": 0.092, "asymmetry": 0, "Vzz_axis": "along c", "contact_hyperfine_field_T": null}}}, "structure": {"cell": {"a": 6.129, "c": 11.67}, "sites": [["Fe", "2a", 0, 0, 0], ["Au", "2c", 0, 0.5, 0.25], ["I", "8g", 0.2287, 0.2643, 0.8784]], "relaxed_in": "r²SCAN+U+rVV10 (U = 2.5 eV on Fe)", "starting_structure": "a calculated one, made by putting other elements into a structure from the Materials Project or the Crystallography Open Database and relaxing it with the learned potential PET-OMat"}, "ground_state": {"method": "r²SCAN+U+rVV10", "program": "dft", "energy_above_hull_meV_per_atom": 104, "magnetic_order": "antiferromagnetic"}, "notes_on_the_results": {"notes": ["The parameters are for atoms at rest. Velocities are for the γ ray of 77.3 keV. They are calculated without the U, on the structure and in the magnetic order that r²SCAN+U+rVV10 gave. The splitting has the sign of eQVzz, for the ground level's tabulated quadrupole moment Q of +547 mb (Stone, IAEA, INDC(NDS)-0833, 2021).", "At Au the isomer shift comes out as −2.72 mm/s.", "At Au the calculation gives a contact hyperfine field of zero.", "By Löwdin's projections in the DFT code, Au's d orbitals hold 9.83 electrons, and dxy + dx²−y² − (dxz + dyz)/2 − dz² is −0.02, with z along the axis of Vzz. These counts move charge from anions to cations, so they compare only between sites with like neighbours, and to about 0.03 electron. A positive imbalance makes Vzz more positive, but uneven p orbitals, which aren't counted, often outweigh it.", "The isomer shift is against a source in Pt, from the density at the nucleus by a straight line that is fitted to the measured shifts of 12 sites. It misses those by nearly a fifth of their range, so the shift isn't given as a value."]}, "run_times": {"this_property": ["r²SCAN+rVV10 single point with electric field gradients (12 atoms, 100 k-points, spin-polarised): 79 s on 4 vCPUs (Intel Xeon).", "r²SCAN+rVV10 single point (12 atoms, 36 k-points, spin-polarised): 51 s on 4 vCPUs (Intel Xeon).", "r²SCAN+rVV10 single point (12 atoms, 100 k-points, spin-polarised): 19 s on 16 vCPUs (Intel Xeon).", "r²SCAN+rVV10 single point (12 atoms, 100 k-points, spin-polarised): 60 s on 16 vCPUs (Intel Xeon).", "Together these used 30 vCPU-minutes."]}}